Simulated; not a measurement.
{"formula": "TaNi2Pt", "space_group": "I-4m2", "property": "optical response and colour of a metal", "method": {"name": "r²SCAN", "program": "dft", "known_error": "In our tests on 21 metals, its reflectance near 633 nm missed the measured one by 4 percentage points in the median, but by 19 to 28 in copper, TiN and AuAl₂, and in an earlier test by 38 in VN."}, "notes": ["The spectrum is that of independent particles, without local fields or spin–orbit coupling. The free electrons' damping isn't calculated, but taken as 0.1 eV. The transitions between bands are smeared by 0.1 eV, and their lifetimes, which would smooth peaks and dips, are left out.", "A reflectance is a flat surface's at normal incidence, and the colour is that of its mirror reflection in daylight. They and ε are means over polarisations. The film is free-standing and has that mean ε, and the sunlight is AM1.5G. The sphere is far smaller than the wavelength, and a value for a range is a mean over photon energy.", "The lowest plasmon is taken as the first energy at which ε₁ rises through zero with an ε₂ under 2, or under 5 if that zero is sharp. The strongest peak of energy loss can lie far higher. Over 8 eV ε₁ often grazes zero, so the plasmon can be many eV wide, and another zero could have counted. Its energy hasn't been tested against measurement."], "structure": {"cell": {"a": 3.705, "c": 7.745}, "sites": [["Ta", "2a", 0, 0, 0], ["Ni", "2b", 0, 0, 0.5], ["Ni", "2c", 0, 0.5, 0.25], ["Pt", "2d", 0, 0.5, 0.75]], "relaxed_in": "r²SCAN", "starting_structure": "a calculated one from the Alexandria database"}, "values": {"unscreened_plasma_energy_of_free_electrons_eV": 4.29, "least_unscreened_plasma_energy_over_polarisations_eV": 4.23, "polarisation_of_plasmon_and_onset": "none, as they are those of the mean ε", "lowest_plasmon_eV": 15.63, "interband_onset_eV": 0.47, "reflectance_percent": {"450 nm": 56, "550 nm": 57, "633 nm": 52, "650 nm": 52}, "permittivity_at_633_nm": {"ε1": 20, "ε2": 25}, "interband_ε2": {"0.5 eV": 1.5, "0.75 eV": 14, "1 eV": 24, "1.25 eV": 24, "1.5 eV": 26, "2 eV": 27, "3 eV": 27, "5 eV": 9.0}, "colour_CIELAB": {"L*": 80, "a*": -2, "b*": 0, "C*": 2}, "sunlight_absorbed_by_an_opaque_piece_percent": 46, "daylight_through_a_10_nm_film_percent": 13, "width_of_hyperbolic_range_eV": 0.0, "absorption_of_a_small_sphere_in_water_um2_per_um3": {"400 to 700 nm": 7.4, "700 to 1350 nm": 3.5}, "mean_interband_ε2_from_800_to_2500_nm": 19}, "ground_state": {"method": "r²SCAN", "program": "dft", "energy_above_hull_meV_per_atom": 0, "magnetic_order": "none"}, "notes_on_the_results": {"notes": ["The free electrons' plasma energy is 4.29 eV (4.2 across c and 4.4 along c). The mean ε₁ first rises through zero at 0.63 eV, but with an ε₂ of 14 that is too damped to count as a plasmon. The lowest zero that is sharp, or has little loss, is the plasmon at 15.63 eV.", "Up to 8 eV, the mean ε₂ of the transitions between bands has a local peak of 32 at 2.2 eV. It first reaches 1 at 0.47 eV. A clear window, in which it stays under 1 just above the plasmon, is looked for only where the plasmon lies under 5 eV.", "At 633 nm, depending on the polarisation, it reflects 55% across c and 47% along c, a contrast of 9 points by the unrounded values.", "Between 0.5 and 5 eV, a small sphere of it in water absorbs with its most prominent peak at 0.61 eV, where its cross-section for each volume is 5.4 μm² per μm³ and ε is −2.4 + 10i for the polarisation that absorbs most. By 5 eV that cross-section has risen further, to 57. The sphere's plasmon needs ε₁ near −3.5 and a small ε₂.", "From 2.88 eV to 3.34 eV, ε₁ is negative for one polarisation and positive for another, and that is the widest of several such stretches. But to count as hyperbolic it has to be larger in size than ε₂ in both, and no such range is 0.05 eV wide. Within that stretch it comes nearest at 3.24 eV, where ε is −0.70 + 24i across c and 5.1 + 29i along c."]}, "run_times": {"this_property": ["r²SCAN single point with independent-particle optics (4 atoms, 1,152 k-points, 288-point k-mesh for the optics, 72 bands, k·p interpolation between the k-points): 40 s on 4 vCPUs (AMD EPYC)."]}}